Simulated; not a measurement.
{"formula": "LaSF", "space_group": "P4/nmm", "property": "surface energy and band edges", "of": {"face": "(1 1 1)", "termination": "La, with S at 0.31 Å beneath it as cut"}, "method": {"name": "r²SCAN on a slab, with HSE06 for the band edges that are marked so", "program": "dft", "known_error": "In our tests on ten faces, ionisation energies were on average 0.4 eV off in HSE06 and 0.8 in r²SCAN, and up to 1.1 and 1.7 too low (MgO), and seven faces' affinities 0.3 and 0.4 eV off on average, and up to 0.9 and 1.2; the surface energy is untested."}, "notes": ["The cut breaks 9.3 La–F (2.58 Å) and 9.3 La–S (2.98 Å) bonds per nm², for the two new faces together.", "The slab is bare and stoichiometric. A learned potential (PET-OMat) chose its cut and starting positions, from which r²SCAN relaxed it, with its middle held. A reconstruction may have been missed.", "The remaining notes are on the crystal's structure and ground state.", "The gap in r²SCAN is typically 20 to 30% too narrow, by our tests."], "caution": "The crystal's structure or ground state is in some doubt; see the notes after the results.", "structure": {"origin_choice": 2, "cell": {"a": 4.055, "c": 6.972}, "sites": [["La", "2c", 0.25, 0.25, 0.2299], ["S", "2c", 0.25, 0.25, 0.6517], ["F", "2a", 0.75, 0.25, 0]], "relaxed_in": "r²SCAN", "starting_structure": "a measured one from the Crystallography Open Database", "slab": {"atoms": 42, "thickness_A": 18.6, "surface_cell": {"a": 5.73, "b": 8.07, "gamma": 69.2}}}, "values": {"surface_energy_J_per_m2": 0.73, "ionisation_energy_eV": 4.62, "electron_affinity_eV": 2.75, "ionisation_energy_hse06_eV": 5.01, "electron_affinity_hse06_eV": 2.6, "gap_at_face_eV": 1.87, "tensile_surface_stress_averaged_over_directions_N_per_m": 0.9, "outer_atoms_move_out_from_slab_middle_A": {"La": -0.32}}, "ground_state": {"method": "r²SCAN", "program": "dft", "energy_above_hull_meV_per_atom": 0, "magnetic_order": "none"}, "notes_on_the_results": {"notes": ["The remaining notes are on the crystal's structure and ground state.", "Learned potentials relaxed some other structures of this formula and put them higher, and DFT didn't calculate them, so one may still be lower."]}, "run_times": {"this_property": ["The learned potential PET-OMat, first guess at the structure, which DFT may not use (6 atoms): 8 s on 4 vCPUs (AMD EPYC).", "The learned potential PET-OMat, screening and relaxations of candidate slabs, 3 runs (at most 128 atoms): from 26 s (1 face) to 2.1 min (12 faces) on 16 vCPUs, summing to 3.2 min.", "r²SCAN relaxation in a fixed cell, 2 runs (16 k-points, cell with vacuum): 13 s (18 atoms, 2 steps) and 16 s (12 atoms, 4 steps) on 4 vCPUs (AMD EPYC).", "r²SCAN relaxation in a fixed cell, 6 runs (cell with vacuum): from 12 s (24 atoms, 12 k-points, 4 steps) to 3.3 min (72 atoms, 8 k-points, 6 steps) on 16 vCPUs, summing to 5.3 min.", "r²SCAN single point, 11 runs: from 5 s (6 atoms, 90 k-points) to 37 s (48 atoms, 3 k-points, cell with vacuum) on 4 vCPUs (AMD EPYC), summing to 2.9 min.", "r²SCAN single point, 5 runs (cell with vacuum): from 13 s (36 atoms, 15 k-points) to 80 s (72 atoms, 10 k-points) on 16 vCPUs (AMD EPYC), summing to 2.5 min.", "r²SCAN single point with band energies, 4 runs (cell with vacuum): from 11 s (18 atoms, 25 k-points, bands at 23 k-points) to 2.5 min (72 atoms, 10 k-points, bands at 21 k-points) on 16 vCPUs (AMD EPYC), summing to 3.9 min.", "r²SCAN single point with band energies, 2 runs (6 atoms, bands at 1 k-point): 5 s (75 k-points) and 7 s (72 k-points) on 4 vCPUs (AMD EPYC).", "HSE06 single point (6 atoms, 72 k-points): 10 s on 16 vCPUs (AMD EPYC).", "HSE06 single point, 4 runs (cell with vacuum): from 49 s (12 atoms, 9 k-points) to 16 min (48 atoms, 3 k-points) on 16 vCPUs (AMD EPYC), summing to 32 min.", "Together these used 13 vCPU-hours.", "These runs were for 4 cuts of its faces together."]}}